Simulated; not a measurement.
{"formula": "IrPt5", "space_group": "Cmmm", "property": "electric field gradients and quadrupole couplings", "method": {"name": "r²SCAN", "program": "dft", "known_error": "These runs use's own PAW data, which differ from the ground state's."}, "notes": ["The gradients are for atoms at rest. Vzz is the tensor's principal value of largest size. A coupling is the size of eQVzz/h, for the isotope's tabulated quadrupole moment Q (Stone, IAEA, INDC(NDS)-0833, 2021). A site's number counts its element's sites in the structure's order.", "Spin–orbit coupling is left out, which can move the gradients at and beside Ir and Pt. In our tests it moved some heavy elements' by next to nothing, and Bi's in Bi₂Se₃ by over half."], "caution": "Some of these results are doubtful; see the notes after them.", "values": {"sites": {"Ir": {"Vzz_1e21_V_per_m2": 1.37, "asymmetry": 0.71, "Vzz_axis": "along b", "isotope": "191Ir", "quadrupole_coupling_size_MHz": 27.0, "highest_NQR_line_MHz": 14.6}, "Pt1": {"Vzz_1e21_V_per_m2": -2.61, "asymmetry": 0.43}, "Pt2": {"Vzz_1e21_V_per_m2": 1.58, "asymmetry": 0.49}, "Pt3": {"Vzz_1e21_V_per_m2": -0.82, "asymmetry": 0.53}}}, "structure": {"cell": {"a": 3.919, "b": 11.806, "c": 3.917}, "sites": [["Ir", "2a", 0, 0, 0], ["Pt", "2c", 0.5, 0, 0.5], ["Pt", "4i", 0, 0.3344, 0], ["Pt", "4j", 0, 0.1638, 0.5]], "relaxed_in": "r²SCAN", "starting_structure": "a guess, made by putting other elements into a known structure and scaling its cell"}, "ground_state": {"method": "r²SCAN", "program": "dft", "energy_above_hull_meV_per_atom": 55, "magnetic_order": "none"}, "notes_on_the_results": {"notes": ["At Ir, a coarser mesh of k-points changes the gradient by 12%.", "By Löwdin's projections in the DFT code, Ir's d orbitals hold 7.91 electrons, and dxy + dx²−y² − (dxz + dyz)/2 − dz² is +0.03, with z along the axis of Vzz. These counts move charge from anions to cations, so they compare only between sites with like neighbours, and to about 0.03 electron. A positive imbalance makes Vzz more positive, but uneven p orbitals, which aren't counted, often outweigh it.", "The gradient at Pt1, Pt2 and Pt3 is what is left of large parts that cancel.", "The gradient at Ir is less sure than the known error says.", "At Pt1, Pt2 and Pt3, a coarser mesh of k-points may change the gradient by up to a quarter, or by 0.04 × 10²¹ V/m² where it is small.", "We haven't compared a gradient at Pt1, Pt2 and Pt3 with measurement, so the known error doesn't cover it."]}, "run_times": {"this_property": ["r²SCAN single point with electric field gradients (6 atoms, 4,200 k-points): 81 s on 4 vCPUs (Intel Xeon).", "r²SCAN single point with electric field gradients on a coarser k-mesh as a check (6 atoms, 2,112 k-points): 56 s on 4 vCPUs (Intel Xeon).", "r²SCAN single point (6 atoms, 972 k-points): 24 s on 4 vCPUs (AMD EPYC).", "Together these used 11 vCPU-minutes."]}}